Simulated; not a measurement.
{"formula": "RhSbSe3", "space_group": "Pnma", "property": "elastic stiffness", "method": {"name": "r²SCAN, from the stresses under strains of about 1% with the atoms relaxed, at 0 K", "program": "dft", "known_error": "In our tests of r²SCAN on semiconductors and insulators without moments, the bulk modulus was typically 6% from the measured one (167 crystals), and the shear modulus 4%, mostly too high (57)."}, "notes": ["The constants are the independent ones, in Voigt's notation, with x along a and y in the plane of a and b.", "The first three moduli are a polycrystal's, as Hill's means of Reuss's and Voigt's bounds, and they give the sound speeds and the Debye temperature. The hydrostatic bulk modulus is a single crystal's, in the limit of zero pressure. The minimum conductivity is Cahill's estimate of what vibrations alone would carry in the same solid fully disordered, at high temperature, and isn't the crystal's.", "An elastically stable crystal can still have unstable vibrations.", "The values leave out spin–orbit coupling."], "caution": "The crystal's structure or ground state is in some doubt; see the notes after the results.", "structure": {"cell": {"a": 9.211, "b": 3.828, "c": 13.118}, "sites": [["Rh", "4c", 0.1635, 0.25, 0.047], ["Sb", "4c", 0.013, 0.25, 0.666], ["Se", "4c", 0.1752, 0.25, 0.4911], ["Se", "4c", 0.2963, 0.25, 0.2111], ["Se", "4c", 0.4948, 0.25, 0.602]], "relaxed_in": "r²SCAN", "starting_structure": "a calculated one from the Alexandria database"}, "values": {"bulk_modulus_GPa": 45.1, "shear_modulus_GPa": 26.9, "young_modulus_GPa": 67.3, "poisson_ratio": 0.25, "elastically_stable": true, "elastic_constants_GPa": {"C11": 55.5, "C12": 34.2, "C13": 27.9, "C22": 126, "C23": 29.1, "C33": 65.8, "C44": 21.7, "C55": 27.3, "C66": 43.0}, "density_g_per_cm3": 6.63, "hydrostatic_bulk_modulus_GPa": 42.6, "bulk_modulus_bounds_GPa": [42.6, 47.7], "shear_modulus_bounds_GPa": [25.0, 28.8], "universal_anisotropy_index": 0.88, "bulk_over_shear_modulus": 1.68, "young_moduli_along_x_y_z_GPa": [39.4, 102, 50.4], "linear_compressibilities_along_x_y_z_per_TPa": [11.9, 2.65, 9.0], "longitudinal_sound_speed_km_per_s": 3.49, "transverse_sound_speed_km_per_s": 2.01, "mean_sound_speed_km_per_s": 2.24, "debye_temperature_K": 234, "minimum_lattice_thermal_conductivity_W_per_m_K": 0.52}, "ground_state": {"method": "r²SCAN", "program": "dft", "energy_above_hull_meV_per_atom": 24, "magnetic_order": "none"}, "notes_on_the_results": {"notes": ["The remaining notes are on the crystal's structure and ground state.", "Without spin–orbit coupling, a narrow gap in r²SCAN of a compound of Sb, Te, Hg or Tl can be too wide as well as too narrow."]}, "run_times": {"this_property": ["r²SCAN relaxation in a fixed cell for the elastic constants, 7 runs (20 atoms, 144 k-points): from 33 s (3 steps) to 1.9 min (6 steps) on 16 vCPUs, summing to 7.7 min.", "r²SCAN single point for the elastic constants (20 atoms, 144 k-points): 10 s on 16 vCPUs (AMD EPYC).", "Together these used 2.1 vCPU-hours."]}}